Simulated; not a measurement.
{"formula": "Sr2Cu3", "space_group": "Cmcm", "property": "electric field gradients and quadrupole couplings", "method": {"name": "r²SCAN", "program": "dft", "known_error": "In our tests on 74 crystals, 83 quadrupole couplings of various elements lay typically 10% from the measured ones, and within 25% four times in five, though small ones can be far off."}, "notes": ["The gradients are for atoms at rest. Vzz is the tensor's principal value of largest size. A coupling is the size of eQVzz/h, for the isotope's tabulated quadrupole moment Q (Stone, IAEA, INDC(NDS)-0833, 2021). A site's number counts its element's sites in the structure's order."], "caution": "Some of these results are doubtful; see the notes after them.", "structure": {"cell": {"a": 4.309, "b": 26.888, "c": 4.261}, "sites": [["Sr", "4c", 0, 0.0672, 0.25], ["Sr", "4c", 0, 0.8021, 0.25], ["Cu", "4c", 0, 0.3867, 0.25], ["Cu", "4c", 0, 0.4775, 0.25], ["Cu", "4c", 0, 0.6589, 0.25]], "relaxed_in": "r²SCAN", "starting_structure": "a calculated one from the Alexandria database"}, "values": {"sites": {"Sr1": {"Vzz_1e21_V_per_m2": -3.21, "asymmetry": 0.16, "isotope": "87Sr", "quadrupole_coupling_size_MHz": 23.7, "highest_NQR_line_MHz": 3.94}, "Sr2": {"Vzz_1e21_V_per_m2": -1.98, "asymmetry": 0.18, "isotope": "87Sr", "quadrupole_coupling_size_MHz": 14.6, "highest_NQR_line_MHz": 2.42}, "Cu1": {"Vzz_1e21_V_per_m2": 3.86, "asymmetry": 0.2, "Vzz_axis": "along a", "isotope": "63Cu", "quadrupole_coupling_size_MHz": 20.6, "highest_NQR_line_MHz": 10.3}, "Cu2": {"Vzz_1e21_V_per_m2": 4.37, "asymmetry": 0.14, "Vzz_axis": "along a", "isotope": "63Cu", "quadrupole_coupling_size_MHz": 23.2, "highest_NQR_line_MHz": 11.7}, "Cu3": {"Vzz_1e21_V_per_m2": 3.52, "asymmetry": 0.36, "Vzz_axis": "along a", "isotope": "63Cu", "quadrupole_coupling_size_MHz": 18.7, "highest_NQR_line_MHz": 9.57}}}, "ground_state": {"method": "r²SCAN", "program": "dft", "energy_above_hull_meV_per_atom": 41, "magnetic_order": "none"}, "notes_on_the_results": {"notes": ["By Löwdin's projections, Cu1's d orbitals hold 9.79 electrons, and dxy + dx²−y² − (dxz + dyz)/2 − dz² is −0.01, with z along the axis of Vzz; Cu2's d orbitals hold 9.80 electrons, and dxy + dx²−y² − (dxz + dyz)/2 − dz² is −0.01, with z along the axis of Vzz; Cu3's d orbitals hold 9.79 electrons, and dxy + dx²−y² − (dxz + dyz)/2 − dz² is −0.01, with z along the axis of Vzz. These counts move charge from anions to cations, so they compare only between sites with like neighbours, and to about 0.03 electron. A positive imbalance makes Vzz more positive, but uneven p orbitals, which aren't counted, often outweigh it.", "At Sr1 and Sr2, a coarser mesh of k-points may change the gradient by up to a quarter, or by 0.04 × 10²¹ V/m² where it is small."]}, "run_times": {"this_property": ["r²SCAN single point with electric field gradients, 2 runs (10 atoms): 28 s (832 k-points) and 38 s (1,568 k-points) on 16 vCPUs (AMD EPYC).", "r²SCAN single point (10 atoms, 384 k-points): 58 s on 4 vCPUs (AMD EPYC).", "Together these used 21 vCPU-minutes."]}}